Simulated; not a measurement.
{"formula": "LaZrNi8B2", "space_group": "P6/mmm", "property": "optical response and colour of a metal", "method": {"name": "r²SCAN", "program": "dft", "known_error": "In our tests on 21 metals, its reflectance near 633 nm missed the measured one by 4 percentage points in the median, but by 19 to 28 in copper, TiN and AuAl₂, and in an earlier test by 38 in VN."}, "notes": ["The spectrum is that of independent particles, without local fields or spin–orbit coupling. The free electrons' damping isn't calculated, but taken as 0.1 eV. The transitions between bands are smeared by 0.1 eV, and their lifetimes, which would smooth peaks and dips, are left out.", "A reflectance is a flat surface's at normal incidence, and the colour is that of its mirror reflection in daylight. They and ε are means over polarisations. The film is free-standing and has that mean ε, and the sunlight is AM1.5G. The sphere is far smaller than the wavelength, and a value for a range is a mean over photon energy.", "r²SCAN misplaces the f levels of La, so the transitions from or to them are unreliable.", "The lowest plasmon is taken as the first energy at which ε₁ rises through zero with an ε₂ under 2, or under 5 if that zero is sharp. The strongest peak of energy loss can lie far higher. Over 8 eV ε₁ often grazes zero, so the plasmon can be many eV wide, and another zero could have counted. Its energy hasn't been tested against measurement."], "values": {"unscreened_plasma_energy_of_free_electrons_eV": 3.34, "least_unscreened_plasma_energy_over_polarisations_eV": 2.64, "polarisation_of_plasmon_and_onset": "along c", "lowest_plasmon_eV": 9.23, "interband_onset_eV": null, "reflectance_percent": {"450 nm": 61, "550 nm": 62, "633 nm": 62, "650 nm": 62}, "permittivity_at_633_nm": {"ε1": -5.9, "ε2": 25}, "interband_ε2": {"0.5 eV": 85, "0.75 eV": 60, "1 eV": 59, "1.25 eV": 38, "1.5 eV": 35, "2 eV": 25, "3 eV": 11, "5 eV": 8.7}, "plasmonic_quality_−ε1/ε2_at_633_nm": 0.23, "colour_CIELAB": {"L*": 83, "a*": 0, "b*": 1, "C*": 1}, "sunlight_absorbed_by_an_opaque_piece_percent": 36, "daylight_through_a_10_nm_film_percent": 19, "width_of_hyperbolic_range_eV": 0.0, "absorption_of_a_small_sphere_in_water_um2_per_um3": {"400 to 700 nm": 15, "700 to 1350 nm": 3.9}, "mean_interband_ε2_from_800_to_2500_nm": 52}, "structure": {"cell": {"a": 4.925, "c": 6.956}, "sites": [["La", "1a", 0, 0, 0], ["Zr", "1b", 0, 0, 0.5], ["Ni", "2c", "1/3", "2/3", 0], ["Ni", "6i", 0.5, 0, 0.2977], ["B", "2d", "1/3", "2/3", 0.5]], "relaxed_in": "r²SCAN", "starting_structure": "a calculated one, made by putting other elements into a structure from the Materials Project or the Crystallography Open Database and relaxing it with the learned potential PET-OMat"}, "ground_state": {"method": "r²SCAN", "program": "dft", "energy_above_hull_meV_per_atom": 11, "magnetic_order": "none"}, "notes_on_the_results": {"notes": ["The free electrons' plasma energy is 3.34 eV (2.6 across c and 4.4 along c). The plasmon is given for light polarised along c, where the crystal conducts best. That polarisation's ε₁ first rises through zero at 4.43 eV, but with an ε₂ of 7.3 that is too damped to count as a plasmon. The lowest zero that is sharp, or has little loss, is the plasmon at 9.23 eV.", "Up to 8 eV, the mean ε₂ of the transitions between bands has a local peak of 8.5 at 4.8 eV. For light polarised along c, the ε₂ of the transitions between bands is already over 1 at 0.3 eV, the lowest energy that is looked at, so no onset is given. A clear window, in which it stays under 1 just above the plasmon, is looked for only where the plasmon lies under 5 eV.", "At 633 nm, by axis, ε is −1.0 + 25i across c and −16 + 26i along c. Depending on the polarisation, it reflects 58% across c and 71% along c, a contrast of 13 points.", "Between 0.5 and 5 eV, a small sphere of it in water absorbs with its most prominent peak at 4.28 eV, where its cross-section for each volume is 59 μm² per μm³ and ε is −1.1 + 6.7i. The sphere's plasmon needs ε₁ near −3.5 and a small ε₂.", "From 0.31 eV to 1.04 eV, ε₁ is negative for one polarisation and positive for another, and that is the widest of several such stretches. But to count as hyperbolic it has to be larger in size than ε₂ in both, and no such range is 0.05 eV wide. Within that stretch it comes nearest at 0.76 eV, where ε is 20 + 59i across c and −24 + 71i along c."]}, "run_times": {"this_property": ["r²SCAN single point with independent-particle optics (12 atoms, 567 k-points, 194 bands, k·p interpolation between the k-points): 2.2 min on 4 vCPUs (AMD EPYC)."]}}